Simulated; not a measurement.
{"formula": "Mg6SnO8", "space_group": "Fm-3m", "property": "point defect", "of": {"defect": "interstitial O"}, "method": {"name": "HSE06 supercell at one k-point, with the atoms held where r²SCAN left them after a search in PBEsol, and corrected for its size", "program": "VASP 6.6.1, with our DFT code for the band gap and the permittivities, and pydefect 0.10.1 for the correction"}, "notes": ["Each charge's spin was chosen at a k-point that splits degenerate levels, and in PBEsol unless another came close there, so a higher one may be the true one. Only its likeliest places were calculated, so a lower one may have been missed. Only the nearest neighbours are listed, so longer bonds may be left out.", "The remaining notes are on the crystal's structure and ground state.", "The gap in r²SCAN is typically 20 to 30% too narrow, by our tests."], "caution": "Some of these results are doubtful; see the notes after them.", "values": {"host_band_gap_eV": 5.57, "stable_charges": [2, 0, -1, -2], "transition_levels": [{"charges": "+2/0", "above_valence_band_eV": 0.56, "below_conduction_band_eV": 5.01}, {"charges": "0/-1", "above_valence_band_eV": 4.35, "below_conduction_band_eV": 1.23}, {"charges": "-1/-2", "above_valence_band_eV": 4.57, "below_conduction_band_eV": 1.0}]}, "structure": {"cell": {"a": 8.537}, "sites": [["Mg", "24d", 0, 0.25, 0.25], ["Sn", "4a", 0, 0, 0], ["O", "8c", 0.25, 0.25, 0.25], ["O", "24e", 0.2391, 0, 0]], "relaxed_in": "r²SCAN", "starting_structure": "a guess, made by putting other elements into a known structure and scaling its cell"}, "ground_state": {"method": "r²SCAN", "program": "our DFT code", "energy_above_hull_meV_per_atom": 64, "magnetic_order": "none"}, "notes_on_the_results": {"notes": ["The perfect crystal gains by a distortion that a defect or a carrier set off in another calculation, so it is probably unstable at 0 K, and these numbers are for the undistorted form.", "Charges from +2 to −2 were calculated, in a supercell of 90 atoms whose images lie 10.5 Å apart. There, at one mean-value k-point, away from Γ, VASP relaxed 19 defect structures with PBEsol, and then, with r²SCAN, the best at each charge that the defect held. A relaxation stops, often at its first step in the second functional, once it is predicted to gain under 4 meV more in the first or 8 meV in the second, and that gain is counted. One that runs out of steps may have up to 50 meV left. The size correction (after Kumagai and Oba) uses a static permittivity of 9.7.", "VASP then ran HSE06 on five of the defect's structures and on the perfect cell, with the atoms held. Those are the states that were stable in r²SCAN or might become so, and the hybrid hasn't tested any other charge. The valence-band top is the perfect cell's highest level, moved by r²SCAN's step from its k-point to the true top, and the gap of 5.6 eV is HSE06's by our DFT code. These values leave out spin–orbit coupling, which hardly changes the ground state's gap.", "As the Fermi level rises through the gap, the defect's charge goes from +2 to 0, then −1, then −2. (+2/0) lies 0.56 eV above the valence-band top and 5.01 eV below the conduction-band bottom. It takes more than one electron at once (negative U), and there the charge +1 lies 0.38 eV higher. (0/−1) lies 4.35 eV above the valence-band top and 1.23 eV below the conduction-band bottom. (−1/−2) lies 4.57 eV above the valence-band top and 1.00 eV below the conduction-band bottom.", "Counting from the valence-band top, the study from r²SCAN's energies, in the same gap, has (+2/0) at 0.79 eV; (0/−1) at 4.09 eV; (−1/−2) at 4.83 eV.", "At a charge of −2, it has 4 Mg at 1.86 to 1.97 Å, and one Mg atom has moved 2.0 Å towards it. At a charge of −1, with one unpaired electron and 85% of the atoms' spin on two O, it has 3 Mg at 1.89 to 2.11 Å, 1 O at 1.96 Å and 1 Sn at 2.24 Å, and one Mg atom has moved 2.9 Å off its site. At a charge of 0, it has 1 O at 1.46 Å, and one O atom has moved 0.8 Å away from it. At a charge of +2, with two unpaired electrons and 58% of the atoms' spin on one O, it has 1 O at 1.34 Å.", "At a charge of +1, HSE06 leaves a force of 2.0 eV/Å, net of any in the perfect cell, on an atom of a localised state that misses being stable by 0.38 eV, so that state might gain up to some tenths of an eV by relaxing.", "At a charge of 0 at least one starting structure didn't settle, or rearranged the whole cell, and is left out.", "The charge −1 is stable by only 0.11 eV, which is within this method's error, so it may not be stable at all. HSE06 often makes so wide a gap too narrow, by a few tenths of an eV or, in the widest, by over 2 eV, so levels may lie further from one edge or both than is given, and one just inside the true gap may be missed."], "on_the_method": {"known_error": "This sort of defect wasn't checked systematically, but donors' levels deeper than 0.1 eV were 0.3 eV from measured ones on average, and anion vacancies' 0.5 eV."}}, "run_times": {"this_property": ["Our DFT code, HSE06 single point with band energies (15 atoms, 3×3×3 k-mesh, bands at 1 k-point): 12 s on 16 vCPUs (AMD EPYC).", "Our DFT code, r²SCAN single point with band energies (15 atoms, 5×5×5 k-mesh, bands at 4 k-points): 4 s on 4 vCPUs (AMD EPYC).", "Our DFT code, r²SCAN DFPT Γ-point phonons, permittivity and Born charges with their ground state (15 atoms, 4×4×4 k-mesh, further k-points of its own for the field's response): 16 s on 16 vCPUs (AMD EPYC).", "pydefect, finite-size charge corrections, 20 runs: 2 to 4 s each on 4 vCPUs (AMD EPYC), summing to 50 s.", "Its runs, timed or not, include those on the perfect crystal, and the semilocal search for the defect's structures."]}}